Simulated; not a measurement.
{"formula": "BaSnO3", "space_group": "Pm-3m", "property": "spin–orbit splittings at the band edges", "method": {"name": "r²SCAN with spin–orbit coupling", "program": "dft", "known_error": "In our tests on 11 semiconductors with no atom heavier than tellurium, r²SCAN's split-off energies were typically 5% under the measured ones (in Carrier and Wei, arXiv:cond-mat/0403409), while its gaps are usually too narrow, and its spin splittings have had only one test against measurement (Sakano et al., arXiv:1205.3005)."}, "notes": ["The bands, and so the gap, were made self-consistent with spin–orbit coupling, with no atom moved.", "The crystal has an inversion, which with time reversal keeps every level twofold, so no band's spins are split.", "The remaining notes are on the crystal's structure and ground state.", "The gap of an oxide of Zn, Cd, In or tetravalent Sn in r²SCAN is often half the real one."], "structure": {"cell": {"a": 4.131}, "sites": [["Ba", "1a", 0, 0, 0], ["Sn", "1b", 0.5, 0.5, 0.5], ["O", "3c", 0, 0.5, 0.5]], "relaxed_in": "r²SCAN", "starting_structure": "a calculated one from the Open Quantum Materials Database"}, "values": {"r²SCAN_gap_without_the_coupling_eV": 1.56, "r²SCAN_gap_with_the_coupling_eV": 1.57, "valence_top_at": "R", "conduction_bottom_at": "Γ", "valence_split_off_energy_eV": 0.018, "valence_spin_splitting_meV": 0, "valence_spin_splitting_coefficient_α_eV_Å": 0, "conduction_spin_splitting_meV": 0, "conduction_spin_splitting_coefficient_α_eV_Å": 0}, "measured": ["The measured band gap is 3.17 eV, an indirect gap, at 5 K, by optical absorption, on a single crystal, taken here to be of the form with space group Pm-3m (Galazka et al., Journal of Physics: Condensed Matter, 2017).", "A measured gap includes the effects of vibrations and of spin–orbit coupling, which usually narrow it, and an optical one is lower again by the exciton's binding. Where the gap is indirect, a value that isn't said to be direct or indirect may be the lowest direct gap.", "Measured: band gap 2.99 eV (cubic perovskite, single crystal, 297 K, indirect, optical transmission).", "Measured: band gap 2.95 eV (cubic perovskite, single crystal, optical transmission).", "Measured: band gap 3.1 eV (perovskite)."], "ground_state": {"method": "r²SCAN", "program": "dft", "energy_above_hull_meV_per_atom": 0, "magnetic_order": "none"}, "notes_on_the_results": {"notes": ["Without the coupling, the valence edge at R is a threefold level. With it, the edge there is fourfold, counting spins, and a twofold level lies 18 meV lower, which is the split-off energy.", "Without the coupling, the conduction edge isn't a threefold level that lies clear of the other bands, so it gets no split-off energy.", "The remaining notes are on the crystal's structure and ground state.", "The crystal's relaxation began in space group Pnma with 20 atoms in the primitive cell, and ended within 0.03 Å of the higher symmetry of space group Pm-3m."]}, "run_times": {"this_property": ["r²SCAN+SOC single point with band energies (5 atoms, 128 k-points, with a search for the band edges over many further k-points): 8 s on 4 vCPUs (AMD EPYC)."]}}